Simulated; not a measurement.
{"formula": "PrRu4P12", "space_group": "Im-3", "property": "relaxed structure and ground state", "method": {"name": "r²SCANh", "program": "our DFT code", "in_general": "The crystal is relaxed with density functional theory in our DFT code, a plane-wave PAW code, using r²SCANh, a hybrid of r²SCAN with a tenth of exact exchange, with spin. DFT starts from a learned potential's guess (PET-MAD or PET-OMat) where that lies near the starting structure, and from the starting structure too where the guess goes far. A few collinear magnetic orders are tried wherever a moment survives, and the relaxation keeps the starting symmetry unless such an order lowers it. All this is at 0 K, for perfectly ordered crystals, without zero-point energy, spin–orbit coupling, a Hubbard U or long-range dispersion forces. Here r²SCAN relaxes each crystal first and searches its magnetic orders. r²SCANh then relaxes it again on a coarser k-mesh, and its energy is corrected to the usual mesh by the change that r²SCAN shows between the two. That leaves an error of about 2 meV per atom in an insulator, and up to 20 in a metal. Where both functionals give a crystal no moments and a gap of over 0.15 eV, and r²SCAN shows that the coarser mesh displaces its structure, that is corrected in the same way.", "caveats": ["Holding 4f in the core can leave false steps in formation energy against La and Lu, which keep it in the valence. We haven't measured them in r²SCANh. A frozen 4f shell overstates the lanthanides' contraction. In our r²SCAN tests against measured cells, insulators' volumes were typically 2% too large with Pr or Nd and 1 to 2% too small with Dy to Tm, against 0.5% too large with Y, La or Lu.", "Our PAW files hold the 4f electrons of Pr in the core, as those of a trivalent ion, so its 4f moments and levels are left out unless a method treats that shell by name."]}, "notes": ["Pr is calculated as trivalent, with its 4f electrons held in the core, so their moment and levels are left out. Its PAW file is pslibrary's, regenerated by Quantum ESPRESSO 7.5's atomic code with an added f projector that was set by agreement with VASP.", "Holding 4f in the core can leave false steps in formation energy against La and Lu, which keep it in the valence. We haven't measured them in r²SCANh. A frozen 4f shell overstates the lanthanides' contraction. In our r²SCAN tests against measured cells, insulators' volumes were typically 2% too large with Pr or Nd and 1 to 2% too small with Dy to Tm, against 0.5% too large with Y, La or Lu.", "r²SCANh began from r²SCAN's result, and ran on a coarser k-mesh. Its energy is corrected to the usual mesh by the change that r²SCAN shows between the two, which in a metal leaves it uncertain by 5 to 20 meV per atom."], "values": {"volume_Å3_per_atom": 15.36, "density_g_per_cm3": 5.83, "formation_energy_eV_per_atom": -0.801, "band_gap_eV": 0.0, "magnetic_order_without_4f_moments": "ferromagnetic", "net_spin_moment_without_4f_moments_μB_per_formula_unit": 0.56, "largest_atomic_spin_moment_without_4f_moments_μB": 0.02}, "structure": {"cell": {"a": 8.052}, "sites": [["Pr", "2a", 0, 0, 0], ["Ru", "8c", 0.25, 0.25, 0.25], ["P", "24g", 0, 0.1436, 0.3584]], "relaxed_in": "r²SCANh", "starting_structure": "a calculated one from the Materials Project", "before_relaxation": {"space_group": "Im-3", "cell": {"a": 8.072}, "sites": [["Pr", "2a", 0, 0, 0], ["Ru", "8c", 0.25, 0.25, 0.25], ["P", "24g", 0, 0.1434, 0.3584]]}}, "notes_on_the_results": {"notes": ["Relaxed PrRu₄P₁₂: space group Im-3, 17 atoms in the primitive cell, 15.36 Å³ per atom, 5.83 g/cm³", "Neighbours: Pr has 12 P at 3.11 Å and 8 Ru at 3.49 Å. Ru has 6 P at 2.36 Å and 2 Pr at 3.49 Å [RuP₆ octahedron, angles 82 to 98°]. P has 2 P at 2.28 and 2.31 Å, 2 Ru at 2.36 Å and 1 Pr at 3.11 Å.", "Formation energy: −0.801 eV per atom, from double hcp Pr (space group P6_3/mmc), hcp Ru (space group P6_3/mmc) and black P (space group Cmce; measured enthalpies usually start from red P or else from white P, which lies higher).", "Magnetism: ferromagnetic, with a net moment of 0.56 μB per formula unit (μ₀M = 0.025 T). It lies between the atoms. Pr's 4f moment is left out, since its 4f electrons are held in the core. r²SCAN gives smaller moments or none. These came from a start with parallel high spins in r²SCANh. Opposed spins of that size weren't tried, so they may lie lower.", "r²SCAN had relaxed the crystal to 15.51 Å³ per atom.", "Band gap (r²SCANh): none, so it is a metal."]}, "run_times": {"this_calculation": ["The learned potential PET-OMat, first guess at the structure, which DFT may not use (17 atoms): 8 s on 4 vCPUs (AMD EPYC).", "Our DFT code, r²SCAN single point, 7 runs (17 atoms): from 8 s (4×4×4 k-mesh) to 15 s (7×7×7 k-mesh) on 4 vCPUs, summing to 87 s.", "Our DFT code, r²SCAN single point (17 atoms, 7×7×7 k-mesh, spin-polarised): 14 s on 16 vCPUs (Intel Xeon).", "Our DFT code, r²SCAN relaxation (17 atoms, 6×6×6 k-mesh, 5 steps): 13 s on 16 vCPUs (AMD EPYC).", "Our DFT code, r²SCANh single point, 3 runs (17 atoms, 4×4×4 k-mesh): from 49 s to 2.0 min (spin-polarised) on 16 vCPUs (AMD EPYC), summing to 4.3 min.", "Our DFT code, r²SCANh relaxation, 2 runs (17 atoms, 4×4×4 k-mesh, 4 steps): 82 s and 5.4 min (spin-polarised) on 16 vCPUs.", "Together these used 3.2 vCPU-hours."]}}